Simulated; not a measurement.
{"material": "amorphous Si₆₈H₁₄O₁₀N₈ at 2.371 g/cm³", "nominal_atomic_percent": {"H": 14.0, "N": 8.0, "O": 10.0, "Si": 68.0}, "how_its_cells_were_made": "Learned potentials (NEPs) cooled 6 melts of about 110 atoms (starting temperature 2600 to 3400 K) at 5.7 to 480 K/ps, at the stated density. Of several coolings of each, the amorphous one of lowest energy was annealed by the learned potential PET-MAD. The amorphous ones were 5 from NEP89 and 1 from the NEP fitted to PBEsol. VASP, in r²SCAN+rVV10 without spin, then relaxed each glass's atoms at 0 K. Springs hindered gas molecules from forming while it was hot, and O from bonding to C or H. The density is an input. So fast a quench leaves far more dangling bonds than a real film has, and the composition may really crystallise or unmix.", "cell": "Number 1 of 6. One cell's values scatter about the glass's.", "atoms_in_the_cell": {"H": 15, "N": 9, "O": 11, "Si": 75}, "structure": {"method": "A learned potential's quench, last relaxed in r²SCAN+rVV10 by our DFT code.", "cubic_cell_side_angstrom": 11.929, "positions_angstrom": {"H": [[4.42, 7.16, 10.46], [5.39, 10.61, 7.39], [5.64, 3.72, 1.96], [2.61, 8.51, 4.41], [2.31, 8.89, 2.58], [7.78, 6.38, 4.8], [3.74, 6.74, 8.26], [6.9, 6.91, 9.95], [5.98, 4.24, 5.98], [3.81, 4.2, 6.81], [7.78, 4.57, 3.82], [5.19, 8.83, 2.83], [0.15, 1.26, 1.14], [9.79, 6.13, 2.97], [8.35, 7.28, 8.33]], "N": [[9.06, 2.64, 4.87], [10.93, 6.81, 8.11], [9.51, 5.16, 6.36], [10.96, 4.02, 8.63], [0.49, 4.83, 6.78], [10.22, 6.24, 3.88], [1.96, 4.12, 4.49], [2.71, 6.39, 5.92], [9.52, 7.93, 6.06]], "O": [[4.71, 5.11, 4.56], [6.73, 8.67, 6.77], [5.68, 7.69, 0.41], [5.66, 7.5, 4.58], [4.16, 8.62, 6.39], [6.77, 5.3, 11.92], [6.11, 6.06, 2.43], [5.32, 6.33, 6.83], [2.7, 7.64, 0.47], [3.64, 6.78, 2.85], [4.18, 5.52, 0.69]], "Si": [[6.16, 2.42, 2.47], [0.99, 10.88, 3.93], [9.61, 7.87, 7.79], [4.14, 5.44, 6.09], [0.78, 5.61, 1.89], [5.52, 7.8, 6.17], [9.05, 8.27, 0.12], [1.33, 5.43, 5.44], [2.67, 8.12, 5.83], [2.56, 11.77, 2.36], [6.11, 10.81, 1.2], [6.67, 3.45, 7.0], [2.84, 2.76, 11.84], [6.46, 3.79, 9.26], [11.49, 2.1, 2.52], [9.68, 6.24, 11.06], [2.31, 9.35, 9.24], [9.81, 1.11, 5.3], [1.19, 3.63, 2.99], [8.62, 2.08, 11.92], [3.25, 7.19, 9.56], [10.97, 0.15, 3.57], [4.95, 1.74, 4.33], [7.92, 11.75, 5.99], [5.03, 6.37, 3.59], [2.79, 2.6, 4.67], [6.94, 10.12, 7.53], [2.39, 9.13, 1.12], [0.2, 9.09, 10.14], [4.53, 0.74, 9.41], [2.21, 2.33, 8.51], [2.69, 11.26, 5.86], [11.89, 0.22, 11.82], [4.16, 11.49, 4.04], [0.32, 9.9, 0.38], [6.17, 1.33, 6.24], [0.9, 3.91, 11.29], [4.15, 3.01, 9.82], [1.5, 5.69, 9.96], [1.8, 1.4, 6.4], [2.74, 2.12, 2.2], [1.61, 1.2, 10.51], [10.99, 4.89, 0.51], [9.18, 6.44, 5.23], [1.49, 9.68, 7.07], [4.51, 0.05, 7.23], [10.87, 5.26, 7.39], [7.44, 5.6, 10.42], [10.38, 9.84, 8.81], [9.6, 0.03, 0.07], [11.42, 1.07, 6.95], [10.05, 2.59, 8.18], [6.86, 10.07, 9.9], [11.24, 10.66, 6.85], [3.81, 10.83, 0.61], [6.77, 8.87, 0.03], [8.86, 3.55, 6.37], [8.16, 2.16, 9.66], [11.7, 8.9, 3.69], [9.37, 11.09, 2.23], [2.95, 6.34, 1.42], [11.5, 6.9, 9.75], [8.26, 3.22, 3.42], [5.7, 6.13, 0.85], [3.04, 11.25, 10.41], [9.75, 3.28, 1.61], [9.05, 10.19, 10.61], [0.0, 6.61, 3.87], [6.62, 1.05, 0.6], [10.51, 9.14, 1.72], [6.61, 0.45, 10.21], [0.82, 4.13, 8.39], [5.84, 10.05, 3.34], [9.97, 9.37, 5.2], [8.04, 10.4, 4.07]]}}, "density": {"method": "It's an input.", "g_per_cm3": 2.37}, "pressure": {"method": "The static pressure at that density, in r²SCAN+rVV10 by our DFT code.", "known_error": "It was within 1.5 GPa of VASP's in 19 films. It depends on the quench, and isn't a prediction of a deposited film's stress.", "gpa": 3.5}, "thermal_conductivity": {"method": "Calculated by the harmonic theory of Allen and Feldman, in r²SCAN+rVV10 without spin, by our plane-wave PAW DFT code. That relaxed the cell's atoms again at its volume, to 0.003 eV/Å, and found its force constants by perturbation theory, at 500 eV and the k-point (¼, ¼, ¼). They were interpolated to 4×4×4 wavevectors. The long-ranged forces of the Born charges are left out in this cell, and the levels there are smeared by 0.05 eV. A mode's diffusivity sums its couplings to the others by the heat flux, and we gave that sum's delta function a Gaussian's standard deviation of 1.2 meV, which is four spacings of the lower half of the modes. The modes have Bose–Einstein statistics, and the structure is frozen at every temperature. Anharmonicity, the long free paths of sound waves, any electrons' heat and a film's interfaces are left out.", "known_error": "It failed its check, and can read far too low. For 17 films of silicon nitride, silicon and carbon at room temperature, it gave a median 0.7 of the measured value, and 0.4 to 1.0 for eight in ten. It told them apart no better than one constant does. Hydrogenated silicon came out at a third of the measured value, and a bulk diamond-like carbon at under a tenth. Three carbon films read 0.8 to 1.5 at room temperature, and 0.4 to 0.9 at 100 K.", "at_300_k_w_per_m_k": 0.62, "along_x_y_and_z_at_300_k_w_per_m_k": [0.609, 0.588, 0.661], "by_temperature_w_per_m_k": {"100 K": 0.362, "150 K": 0.479, "200 K": 0.548, "250 K": 0.592, "300 K": 0.62, "400 K": 0.651, "500 K": 0.668, "600 K": 0.678}, "notes_on_the_results": {"cautions": ["Its response to a field was very uneven, or off by over 10% by the program's estimate, so it was run again without the field."]}}, "run_times": ["r²SCAN+rVV10 relaxation, perturbation theory with a field and Allen–Feldman sums in our DFT code (110 atoms): 1,266 s on 16 vCPUs (AMD EPYC).", "r²SCAN+rVV10 relaxation, perturbation theory and Allen–Feldman sums in our DFT code (110 atoms): 684 s on 16 vCPUs (AMD EPYC)."]}